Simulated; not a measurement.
{"formula": "SrF2", "space_group": "Fm-3m", "property": "spin–orbit splittings at the band edges", "method": {"name": "r²SCAN with spin–orbit coupling", "program": "dft", "known_error": "In our tests on 11 semiconductors with no atom heavier than tellurium, r²SCAN's split-off energies were typically 5% under the measured ones (in Carrier and Wei, arXiv:cond-mat/0403409), while its gaps are usually too narrow, and its spin splittings have had only one test against measurement (Sakano et al., arXiv:1205.3005)."}, "notes": ["The bands, and so the gap, were made self-consistent with spin–orbit coupling, with no atom moved.", "The crystal has an inversion, which with time reversal keeps every level twofold, so no band's spins are split.", "The remaining notes are on the crystal's structure and ground state.", "The gap of a halide in r²SCAN is typically 25 to 35% too narrow, by our tests."], "structure": {"cell": {"a": 5.791}, "sites": [["Sr", "4a", 0, 0, 0], ["F", "8c", 0.25, 0.25, 0.25]], "relaxed_in": "r²SCAN", "starting_structure": "a calculated one from the Open Quantum Materials Database"}, "values": {"r²SCAN_gap_without_the_coupling_eV": 7.6, "r²SCAN_gap_with_the_coupling_eV": 7.6, "valence_top_at": "X", "conduction_bottom_at": "Γ", "valence_spin_splitting_meV": 0, "valence_spin_splitting_coefficient_α_eV_Å": 0, "conduction_spin_splitting_meV": 0, "conduction_spin_splitting_coefficient_α_eV_Å": 0}, "ground_state": {"method": "r²SCAN", "program": "dft", "energy_above_hull_meV_per_atom": 0, "magnetic_order": "none"}, "notes_on_the_results": {"notes": ["Without the coupling, the valence edge at X has three levels within 272 meV. With it, the second pair of levels there lies 253 meV lower than the first, and the third 293 meV lower. The closest fit to one threefold level has a split-off energy of 56 meV. That doesn't count as a value, since unrelated levels can fit an energy so far under their spread by chance.", "Without the coupling, the conduction edge isn't a threefold level that lies clear of the other bands, so it gets no split-off energy.", "The remaining notes are on the crystal's structure and ground state.", "The crystal's relaxation began in space group Pnnm with 6 atoms in the primitive cell, and ended within 0.03 Å of the higher symmetry of space group Fm-3m."]}, "run_times": {"this_property": ["r²SCAN+SOC single point with band energies (3 atoms, 6×6×6 k-mesh, with a search for the band edges over many further k-points): 7 s on 4 vCPUs (Intel Xeon)."]}}